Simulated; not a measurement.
{"fragment": "chd", "formula": "C6H8", "covered_by": "(EtCp)*, 3 in the cell, or 1.9 a nm²", "abbreviations": {"EtCp": "ethylcyclopentadienyl, C7H9", "chd": "1,3-cyclohexadiene, C6H8"}, "face": "Rh(111)", "about": "Part of a network of reactions for the thermal atomic layer deposition of Rh on itself. The slab was cut from the crystal at rev-vdW-DF2's lattice (a = 3.811 Å), and is 6.6 Å thick, with its lowest 50% of atoms held. In rev-vdW-DF2's tests of this slab with Cl, CO and an adatom, a finer k-mesh than the energies' moved an energy of adsorption by up to 0.01 eV (0.6%), a wider cell (where the site was the same) by 0.04 eV (2.1%), and more held layers by 0.06 eV (3.0%), where the percentages are of those energies' mean size. The clean slab has no moment in rev-vdW-DF2, but r²SCAN+rVV10 has a magnetic state that is 3 meV an atom lower, which isn't used.", "method": "Plane-wave PAW DFT in our DFT code. rev-vdW-DF2 made the structures and vibrations, from starts that learned potentials proposed, and r²SCAN+rVV10, optB88-vdW and RPBE are single points on those structures. optB88-vdW is close kin to rev-vdW-DF2, so their agreement shows little. RPBE has no dispersion, so it binds large fragments too weakly, to the slab and to each other. A star marks what is adsorbed. Energies are electronic, with no zero-point energy unless they say so. PET-MAD ran with D3 dispersion. The slab is Rh100, with its lowest 50 atoms held, in a cell of 1.57 nm² by 25 Å, with a dipole correction. Its k-mesh is 2×2 shifted for structures and 3×3 for energies, which are extrapolated from a Gaussian smearing of 0.2 eV. Each energy had a search for lower electronic states. rev-vdW-DF2's also tested for a magnet, and the other methods have spin only where it found one. In a bond or a structure the slab's atoms are marked (s) and the layer's (l), and z is from the slab's highest atom under the layer alone. Atoms count as bonded within 1.22 times the sum of their covalent radii plus 0.1 Å, and hollows of different stacking aren't told apart. Wavenumbers are with the slab held still, so by the reduced mass the stretch of a bond to one of its atoms is too low, by up to about half where that atom is much the lighter. The layer is held still too, so the stretch of a heavy atom's bond to one of its light atoms can be several times too low. The layer's copies are spectators, and whatever the equation names is added to them. Every structure has that same count, which stay whole on the slab but are arranged anew, and its energy is taken against the layer alone, as its own search arranged it, which needn't be the lowest way. What is added can squeeze the spectators into the rest of a small cell, which can cost more than on a wide face at this coverage. Only a metal atom that is added, bare or in a complex, may bond to spectators, and not if one of its ligands is their like. Any other bond to one counts as another species, and so as another step. Whether such a layer would form, or last at a process's temperature, isn't tested here.", "the_layer_alone_in_rev-vdW-DF2": {"copies_by_their_bonds": {"C to 1 Rh (×5)": 3}}, "known_errors": ["Against 9 binding energies of H, O and small molecules on Ru, Rh and Ir, derived from measurements, the mean absolute error was 0.33 eV (29% of the mean size) in rev-vdW-DF2, 0.49 (43%) in r²SCAN+rVV10, 0.33 (29%) in optB88-vdW and 0.29 (25%) in RPBE. In rev-vdW-DF2, all of them were too strong. RPBE's error is mostly that of NH₃ and two alkanes, which it binds too weakly or not at all. In rev-vdW-DF2, 7 differences between them of over 0.2 eV (0.61 on average) were 25% off, and 100% had the right sign. So rev-vdW-DF2 missed our pass mark (0.2 eV and 25%, with differences under 50% off and 85% right in sign). Trends between faces are barely tested. No measured case had a halogen, a precursor or a large ligand, or was on Mo or a compound.", "That check is of clean faces. Among spectators only two values were checked, water's binding among O on Ru and CO's barrier to burning among O on Rh (with 0.44 of a layer, against the measured 0.5), and the mean absolute error was 0.18 eV (20% of the mean size) in rev-vdW-DF2, 0.33 (37%) in r²SCAN+rVV10, 0.18 (21%) in optB88-vdW and 0.27 (30%) in RPBE. These are too few for a pass.", "A lower arrangement may exist. A fragment that is no step's reactant has seldom had such a start.", "Of 161 random states and tops on covered faces, a search twice as long from another seed found one lower by over 0.1 eV for 29 (18%), by 1.12 eV at most, and only a higher one for 25. It found one for 1 of the 2 that had none.", "In 14 random cases with no spin in the narrower cells, VASP's r²SCAN+rVV10 gave the saddles' heights over their two ends within 0.008 eV of this program's on average (1.0% of their mean size), and 0.04 eV at worst."], "search": "The learned potential PET-MAD relaxed 73 starts, and then 32 changes to the lowest. Some were set aside, as it broke up (3 starts). Another learned potential relaxed the lowest again. DFT relaxed 3 of the proposed structures.", "reaction": "chd(g) → chd*", "its_energy_eV": {"covered": {"rev-vdW-DF2": -2.06, "r²SCAN+rVV10": -2.36, "optB88-vdW": -2.02, "RPBE": -0.39, "range": "1.97 eV, 115% of their mean size (0.34 eV without RPBE)", "signs": "agree"}, "clean": {"rev-vdW-DF2": -2.4, "r²SCAN+rVV10": -2.81, "optB88-vdW": -2.3, "RPBE": -0.7}}, "rise_from_the_clean_face_eV": {"rev-vdW-DF2": 0.34, "r²SCAN+rVV10": 0.45, "optB88-vdW": 0.28, "RPBE": 0.31, "range": "0.17 eV, 49% of their mean size (0.17 eV without RPBE)", "signs": "agree"}, "in_rev-vdW-DF2": {"bonded": "C to 1 Rh (×4)", "bonded_on_the_clean_face": "C to 1 Rh (×4)", "bonds_to_the_slab_Å": {"C1–Rh(s)": [2.2], "C3–Rh(s)": [2.16], "C5–Rh(s)": [2.11], "C13–Rh(s)": [2.16]}, "own_bonds_Å": {"C1–C3": 1.46, "C3–C5": 1.49, "C5–C7": 1.53, "C7–C10": 1.53, "C1–C13": 1.43, "C10–C13": 1.51}, "bader_charge_e": -0.26, "bader_charges_e": {"C1": -0.09, "C3": -0.08, "C5": -0.08, "C7": 0.05, "C10": 0.04, "C13": -0.08}, "work_function_eV": {"the_layer_alone": 3.77, "with_it": 3.7}, "wavenumbers_cm-1": "101 113 150 213 238 334 384 430 511 522 552 713 757 780 812 843 880 892 911 970 994 1051 1069 1119 1127 1184 1228 1281 1300 1317 1354 1383 1409 1415 2558 2846 2898 2920 2944 2952 3003 3034", "to_the_nearest_spectators_Å": ["H4–H(l) 2.05", "H4–H(l) 2.15", "H6–H(l) 2.30"], "structure_Å": "C1 0.00 0.00 1.96; H2 0.99 0.42 2.18; C3 -0.13 -1.45 1.87; H4 0.63 -2.04 2.41; C5 -1.52 -1.96 1.91; H6 -1.56 -3.03 2.15; C7 -2.46 -1.17 2.82; H8 -2.11 -1.34 3.87; H9 -3.48 -1.57 2.77; C10 -2.47 0.33 2.55; H11 -2.76 0.89 3.46; H12 -3.30 0.57 1.82; C13 -1.13 0.86 2.07; H14 -0.92 1.90 2.34; Rh(s) -0.70 0.63 -0.04; Rh(s) 0.61 -1.76 -0.14; Rh(s) -2.05 -1.80 -0.13; H(l) 2.42 -1.04 2.47; H(l) 1.99 -3.71 2.45; H(l) -2.56 -5.09 2.41"}, "notes": ["Some of the clean face's values are from a cell of another width."], "run_times": ["a search for a fragment's layers with the learned potential PET-MAD (196 atoms): 5,414 s on 16 vCPUs (AMD EPYC).", "anneals by molecular dynamics, and relaxations with a learned potential, and not DFT (148 atoms): 151 s on one shared H100.", "relaxations with a learned potential, and not DFT, 2 runs (148 to 162 atoms): 2 s each on one shared H100.", "rev-vdW-DF2 relaxation of a slab in our DFT code, 7 runs (148 to 162 atoms): 224 to 813 s each on 16 vCPUs (AMD EPYC).", "rev-vdW-DF2 single point on a slab in our DFT code, with a search for lower electronic states, 4 runs (148 to 162 atoms): 108 to 1,848 s each on 16 vCPUs (AMD EPYC, Intel Xeon).", "a search for a fragment's poses with the learned potential PET-MAD (114 atoms): 579 s on 16 vCPUs (AMD EPYC).", "a search for a fragment's poses among spectators with the learned potential PET-MAD (162 atoms): 592 s on 16 vCPUs (AMD EPYC).", "r²SCAN+rVV10 single point on a slab in our DFT code, with a search for lower electronic states, 2 runs (148 to 162 atoms): 562 to 641 s each on 16 vCPUs (AMD EPYC).", "optB88-vdW single point on a slab in our DFT code, with a search for lower electronic states, 2 runs (148 to 162 atoms): 170 to 185 s each on 16 vCPUs (AMD EPYC).", "RPBE single point on a slab in our DFT code, with a search for lower electronic states, 2 runs (148 to 162 atoms): 101 to 149 s each on 16 vCPUs (AMD EPYC).", "rev-vdW-DF2 force constants of an adsorbate by finite differences in our DFT code, 3 runs (162 atoms): 1,011 to 1,838 s each on 16 vCPUs (AMD EPYC, Intel Xeon)."]}